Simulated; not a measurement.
{"formula": "Mo2AlSi3", "space_group": "P4mm", "property": "plasma frequency and Fermi velocity", "method": {"name": "r²SCAN", "program": "The DFT code and BoltzTraP2 26.3.1", "known_error": "In our tests on 28 metals, its plasma frequencies missed the measured ones by 13% in the median and were mostly too high, most of all in the magnets Fe and FeSn, at 1.7 and 2.6 times the measured."}, "notes": ["BoltzTraP2 interpolated the bands from 234 irreducible k-points. The sums over the Fermi surface are at 300 K, without spin–orbit coupling. The plasma frequency is Drude's, unscreened. All electrons are taken to have one mean free path λ, which isn't calculated. Correlations that make electrons heavier are left out."], "structure": {"cell": {"a": 3.201, "c": 8.073}, "sites": [["Mo", "1a", 0, 0, 0], ["Mo", "1b", 0.5, 0.5, 0.4823], ["Al", "1a", 0, 0, 0.6623], ["Si", "1a", 0, 0, 0.3304], ["Si", "1b", 0.5, 0.5, 0.1617], ["Si", "1b", 0.5, 0.5, 0.8328]], "relaxed_in": "r²SCAN", "starting_structure": "a calculated one, made by putting other elements into a structure from the Materials Project or the Crystallography Open Database and relaxing it with the learned potential PET-OMat"}, "values": {"plasma_frequency_eV": 3.18, "rms_fermi_velocity_1e5_m_per_s": 3.52, "resistivity_times_mean_free_path_1e-16_ohm_m2": 18.0, "lowest_plasma_frequency_eV": 2.05, "highest_plasma_frequency_eV": 3.62, "resistivity_times_mean_free_path_along_best_axis_1e-16_ohm_m2": 14.3, "resistivity_times_mean_free_path_along_worst_axis_1e-16_ohm_m2": 37.7}, "ground_state": {"method": "r²SCAN", "program": "dft", "energy_above_hull_meV_per_atom": 38, "magnetic_order": "none"}, "notes_on_the_results": {"notes": ["The plasma frequency is 3.62 eV in the ab plane and 2.05 along c, with a root mean square of 3.18. On their own k-mesh, these sums have 0.43 states per eV and atom at the Fermi level.", "The resistivity times λ is 14.3 × 10⁻¹⁶ Ω m² in the ab plane and 37.7 along c, with a harmonic mean of 18.0.", "The remaining notes are on the crystal's structure and ground state.", "The crystal lies 38 meV per atom above another structure of this formula, one built by analogy with a form of Mo₂AlGe₃, in space group P1."]}, "run_times": {"this_property": ["r²SCAN single point with band energies, 3 runs (6 atoms, 576 k-points): from 14 s (bands at 93 k-points) to 17 s (bands at 320 k-points) on 4 vCPUs (AMD EPYC), summing to 47 s.", "BoltzTraP2, band interpolation and Boltzmann transport, 2 runs (6 atoms, 4 bands): 3 s (93 irreducible k-points) and 3 s (234 irreducible k-points) on 4 vCPUs (AMD EPYC).", "Together these used 3.5 vCPU-minutes."]}}